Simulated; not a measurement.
{"formula": "AgZnAl", "space_group": "P3m1", "property": "Bader charges", "method": {"name": "r²SCAN, with Bader's analysis of the density", "program": "our DFT code", "known_error": "In our tests on over 100 crystals, our DFT code's and VASP's mean charges of an element differed by 0.01 e in the median, and by about 0.3 e at most, in perchlorates, where our DFT code's match a calculation with all the electrons."}, "notes": ["A Bader charge is not an oxidation state: in a salt it's usually smaller, and in an alloy it also counts how the atoms share the space.", "Our own script averages the atoms' charges, and gives any maximum of the density on a bond between two like atoms of a non-metal or metalloid to those atoms.", "Electrons between the atoms, as in an electride, count as an atom's unless the density has a maximum there."], "values": {"mean_charges_e": {"Ag": -0.47, "Zn": -0.2, "Al": 0.66}, "mean_basin_volumes_Å3": {"Ag": 18.5, "Zn": 15.9, "Al": 13.1}}, "structure": {"cell": {"a": 2.891, "c": 6.556}, "sites": [["Ag", "1a", 0, 0, 0], ["Zn", "1b", "1/3", "2/3", 0.3357], ["Al", "1c", "2/3", "1/3", 0.662]], "relaxed_in": "r²SCAN", "starting_structure": "a calculated one from the Alexandria database"}, "ground_state": {"method": "r²SCAN", "program": "our DFT code", "energy_above_hull_meV_per_atom": 36, "magnetic_order": "none"}, "run_times": {"this_property": ["Our DFT code, r²SCAN single point with Bader charges (3 atoms, 4,608 k-points): 30 s on 4 vCPUs (AMD EPYC)."]}}